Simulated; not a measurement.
{"formula": "NiCO3", "space_group": "R-3c", "property": "relaxed structure and ground state", "method": {"name": "PBE", "program": "VASP 6.6.1", "in_general": "The crystal is relaxed with density functional theory in VASP, a plane-wave PAW code, using PBE, a GGA functional, with spin. DFT starts from a learned potential's guess (PET-MAD or PET-OMat) where that lies near the starting structure, and from the starting structure too where the guess goes far. A few collinear magnetic orders are tried wherever a moment survives, and the relaxation keeps the starting symmetry unless such an order lowers it. All this is at 0 K, for perfectly ordered crystals, without zero-point energy, spin–orbit coupling, a Hubbard U or long-range dispersion forces. VASP gives the energies, forces and stresses, and our own optimiser moves the atoms and the cell, with the stress corrected for the finite cutoff."}, "structure": {"cell": {"a": 4.637, "c": 14.887}, "sites": [["Ni", "6b", 0, 0, 0], ["C", "6a", 0, 0, 0.25], ["O", "18e", 0.2791, 0, 0.25]], "relaxed_in": "PBE", "starting_structure": "a measured one from the Crystallography Open Database", "before_relaxation": {"space_group": "R-3c", "cell": {"a": 4.612, "c": 14.735}, "sites": [["Ni", "6b", 0, 0, 0], ["C", "6a", 0, 0, 0.25], ["O", "18e", 0.2799, 0, 0.25]]}}, "values": {"volume_Å3_per_atom": 9.24, "density_g_per_cm3": 4.27, "formation_energy_eV_per_atom": -1.104, "band_gap_eV": 1.67, "least_direct_gap_eV": 1.7, "magnetic_order": "antiferromagnetic", "net_spin_moment_μB_per_formula_unit": 0.0, "largest_atomic_spin_moment_μB": 1.55}, "measured": ["Measured at an unlisted temperature: a = 4.612 Å and c = 14.735 Å (Pertlik, Acta Crystallographica C, 1986; COD 9007712). The relaxed volume is 2.1% larger. In the measured cell, the relaxed fractional coordinates put every atom within 0.01 Å of its measured place."], "notes_on_the_results": {"notes": ["Relaxed NiCO₃: space group R-3c, 10 atoms in the primitive cell, 9.24 Å³ per atom, 4.27 g/cm³", "Neighbours: Ni has 6 O at 2.09 Å [NiO₆ octahedron]. C has 3 O at 1.29 Å. O has 1 C at 1.29 Å and 2 Ni at 2.09 Å. The shortest Ni–Ni distance is 3.65 Å.", "Formation energy: −1.104 eV per atom, from ferromagnetic fcc Ni (space group Fm-3m), graphite (space group P6_3/mmc) and O₂ molecules.", "Magnetism: antiferromagnetic, with no net moment. Spins are opposed in all of the Ni–Ni pairs at 3.65 Å and in none at 4.64 Å. The spins form alternating (001) layers, 2.5 Å apart. The moments within atomic spheres, whose radii are about 0.4 of each atom's shortest bond and so grow with it, are Ni ±1.55 μB.", "This is the lowest state found from seven collinear starts. On the structure relaxed from parallel spins, rougher runs with fewer k-points give the states these energies in meV per Ni, by the share of Ni–Ni pairs that are opposed: this order (all at 3.65 Å and none at 4.64 Å), −32; 2/3 at 3.65 Å and 2/3 at 4.64 Å, −19.6; half at 3.65 Å and none at 4.64 Å, −16.4; half at 3.65 Å and 2/3 at 4.64 Å, −12.6; parallel, 0. With the full k-points, and relaxed only where that promised a gain, this state lies 32 meV per Ni below parallel spins. This order promised next to none, so its structure is the one to which the parallel start relaxed. The list leaves out further states, from −7.0 up.", "Band gap (PBE): 1.67 eV, indirect, from a point near k = (0.24, 0.14, 0.97) to a point near k = (0.07, 0.33, 0.33). The least direct gap is 1.70 eV, at a point near k = (0.24, 0.16, 0.8). Here k is in the reciprocal axes of the conventional cell."]}, "run_times": {"this_calculation": ["VASP, PBE single point, 6 runs (10 atoms): from 23 s (4×4×4 k-mesh, light settings) to 55 s (245 k-points, spin-polarised) on 16 vCPUs, summing to 3.7 min.", "VASP, PBE single point, 4 runs (20 atoms, 32 k-points, spin-polarised, light settings): 44 to 79 s each on 32 vCPUs, summing to 4.2 min.", "The learned potential PET-OMat, finite-difference Hessian to precondition DFT's relaxation (10 atoms): 10 s on 4 vCPUs (AMD EPYC).", "VASP, PBE relaxation (10 atoms, 4×4×4 k-mesh, spin-polarised, 3 steps): 83 s on 16 vCPUs (Intel Xeon).", "VASP, PBE single point with band energies (10 atoms, 245 k-points, bands at 372 k-points, spin-polarised): 4.3 min on 16 vCPUs (Intel Xeon).", "Together these used 4.7 vCPU-hours."]}}